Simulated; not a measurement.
{"material": "Fm-3m DyH₂(111) on P6₃/mmc Nb₄AlC₃(0001)", "family": "joints between two conductors", "design": {"substrate": "Nb4AlC3", "film": "DyH2", "fit": 1}, "method": "One abrupt interface between two stoichiometric slabs in vacuum, at 0 K, with the film strained to the substrate. Indices are on the axes of each space group's standard setting. Each crystal was relaxed beforehand in r²SCAN+rVV10 in VASP. The learned potential PET-MAD ranked its faces and endings, and with D3 chose the arrangement, and but for magnetic metals and some other magnets set the film's thinning and inner displacements and each slab's far face, which DFT holds as they are. r²SCAN+rVV10 in our DFT code (PAW, 480 eV, dipole correction) relaxed up to 6 Å on each side of the interface, and the same atoms of each slab alone, for up to three pairs of endings. The values are those of the pair with the highest work of separation less the cost of its two cuts, which is the potential's less what the bare slabs gain in DFT.", "check_against_measurements": {"summary": "The works were compared with published values for 30 pairs. The 6 pairs of solid elements, whose values rest on estimated surface energies, were 0.27 J/m² off (root mean square), but the 24 of a metal on a carbide, nitride or boride, mostly measured as liquid drops and then raised by 28% (the median by which the solid metals' calculated surface energies exceed their liquids' measured surface tensions), were 1.3 J/m² too high on average, and their differences hardly beat predicting none (1.15 against 1.26 J/m²). The work functions of 41 faces, nearly all of elements, were 0.31 eV off, and 0.11 eV too low on average. Works between other compounds, and the distance, are unchecked. About a fifth of the library was added after this comparison: most of its magnets, ordered alloys and semimetals, every crystal of over 24 atoms, and those with Pr, Nd or a noble gas.", "properties": {"work of separation": {"bar": "missed, with an error in a change of 1.18 J/m², against a bar of 0.45 and 1.44 for predicting no change", "least_change_taken_as_resolved": "1.45 J/m²"}, "contact potential": {"bar": "missed, with an error in a change of 0.41 eV, against a bar of 0.30 and 0.82 for predicting no change", "least_change_taken_as_resolved": "0.45 eV"}}}, "known_limit": "Where our DFT code holds a lanthanide's 4f shell in the core, it uses pslibrary's PAW files with an added f projector. That projector was set by agreement with VASP, so a repeat in VASP isn't wholly independent.", "warnings": ["The 4f electrons of Dy are held in the core, as for a trivalent atom, by pslibrary's PAW files with an added f projector that was set by agreement with VASP.", "Nothing tests how far the two crystals would react in time, or whether this interface could be grown. Other faces, endings or oxygen contents can give very different values."], "substrate": {"formula": "Nb4AlC3", "space_group": "P6_3/mmc", "lattice_lengths_A": [3.135, 3.135, 24.262], "face": "(0001)", "cells_in_the_ending": 1, "outer_planes_before_relaxing": "Nb, C at 1.2 Å, Nb at 2.5 Å", "on_the_relaxed_bare_face": "each element's outermost atom lies at a depth of 0.0 Å for Nb, 1.1 Å for C and 9.8 Å for Al", "bare_work_function_eV": 4.6}, "film": {"formula": "DyH2", "space_group": "Fm-3m", "lattice_lengths_A": [5.168, 5.168, 5.168], "face": "(111)", "cells_in_the_ending": 1, "outer_planes_before_relaxing": "H, Dy at 0.7 Å, H at 1.5 Å, H at 3.0 Å", "on_the_relaxed_bare_face": "each element's outermost atom lies at a depth of 0.0 Å for H and 1.0 Å for Dy", "note": "The lattice lengths are the unstrained crystal's, and the bare levels the strained film's.", "bare_work_function_eV": 2.99}, "fit": "3 cells of DyH₂(111) on 4 of Nb₄AlC₃(0001), with [11-2] along [11-20], in 34.1 Å² and 68 atoms; the film is strained by −0.9% and −0.9% in the plane and +0.4% along its normal", "values": {"work_of_separation_J_per_m2": 2.45, "shortest_distance_across_A": 1.99, "contact_potential_eV": -1.61}, "standard_errors": {}, "definitions": {"work_of_separation_J_per_m2": "The energy to part the interface into two relaxed slabs, with the film still strained.", "shortest_distance_across_A": "The shortest distance between an atom of the substrate and one of the film.", "contact_potential_eV": "The film's work function less the substrate's, on the bare faces that join."}, "search": ["the learned potential PET-MAD, with D3's dispersion, relaxed 32 placings of 2 pairs of endings, and has a work of separation of 2.70 J/m² for this one", "Nb₄AlC₃ ends, before relaxing and in one cell of its face, in Nb, C at 1.2 Å, Nb at 2.5 Å", "DyH₂ ends, before relaxing and in one cell of its face, in H, Dy at 0.7 Å, H at 1.5 Å, H at 3.0 Å", "the potential has no spin, and was given Y in place of Dy"], "other_endings": ["in the same DFT with Nb₄AlC₃ ending in Al, Nb at 2.3 Å, which ranks 0.41 J/m² behind: contact potential −1.28 eV and work of separation 2.03 J/m², with a bare work function of 4.28 eV for Nb₄AlC₃ and H–Al nearest across (its joined cell's furthest atom, of H, moved 1.38 Å; less sure, for a rearranged joined cell)"], "bonding": "shortest distance across 1.99 Å (H–Nb, the film's atom first); contacts within 1.17 times their covalent radii and 0.7 Å of both atoms' shortest: H–Nb 8.8 per nm² at 1.99–2.00 Å, Dy–Nb 8.8 per nm² at 3.48 Å", "structure": {"cell_A": [[6.271, 0.0, 0.0], [-3.135, 5.43, 0.0], [0.0, 0.0, 35.84]], "symbols": "Al Nb C Nb C Nb C Nb Al Nb C Nb C Nb C Nb Al Nb C Nb C Nb C Nb Al Nb C Nb C Nb C Nb H Dy H H Dy H H Dy H H Dy H H Dy H H Dy H H Dy H H Dy H H Dy H H Dy H H Dy H H Dy H", "substrate_atoms": 32, "positions_from_the_learned_potential_A": [[1.57, 0.9, 6.61], [6.27, 0.0, 8.81], [-0.0, 1.81, 9.99], [1.57, 0.91, 11.29], [3.13, 5.43, 12.63], [-0.01, 1.83, 13.95], [1.53, 0.96, 15.27], [6.27, 0.0, 16.38], [0.01, 3.62, 6.61], [4.7, 2.72, 8.81], [-1.57, 4.53, 9.99], [-0.0, 3.62, 11.29], [4.69, 2.72, 12.62], [-1.55, 4.53, 13.95], [-0.0, 3.62, 15.29], [-1.51, 2.61, 16.46], [4.71, 0.9, 6.61], [3.13, 0.0, 8.81], [3.13, 1.81, 9.99], [4.7, 0.91, 11.29], [3.15, 0.0, 12.62], [3.13, 1.81, 13.97], [4.67, 0.85, 15.27], [-0.13, 5.42, 16.46], [3.14, 3.62, 6.61], [1.57, 2.72, 8.81], [1.57, 4.53, 9.99], [3.13, 3.62, 11.29], [1.56, 2.7, 12.62], [1.56, 4.51, 13.95], [3.19, 3.62, 15.26], [1.62, 2.83, 16.46], [-0.0, 0.0, 29.23], [1.05, 1.81, 28.29], [5.23, 1.81, 27.59], [1.05, 1.81, 26.1], [-1.05, 1.81, 25.31], [0.0, 0.0, 24.55], [-1.05, 1.82, 23.06], [0.0, 0.0, 22.31], [1.05, 1.82, 21.53], [-0.0, 0.0, 20.11], [1.0, 1.74, 19.26], [5.11, 2.01, 18.33], [3.14, 1.81, 29.23], [-2.09, 3.62, 28.29], [2.09, 3.62, 27.59], [-2.09, 3.62, 26.1], [2.09, 3.62, 25.31], [3.14, 1.81, 24.55], [2.09, 3.62, 23.06], [3.14, 1.81, 22.28], [-2.09, 3.63, 21.53], [3.13, 1.81, 20.05], [-2.13, 3.7, 19.26], [1.98, 3.43, 18.33], [-0.0, 3.62, 29.23], [4.18, 0.0, 28.29], [2.09, 0.0, 27.59], [4.18, 0.0, 26.1], [2.09, 0.0, 25.31], [0.0, 3.62, 24.55], [2.09, 0.0, 23.06], [0.0, 3.62, 22.29], [4.18, 0.0, 21.53], [-0.0, 3.62, 20.06], [4.27, 0.0, 19.26], [2.31, 0.0, 18.33]], "relaxed_positions_A": [[1.57, 0.9, 6.61], [6.27, 0.0, 8.81], [-0.0, 1.81, 9.99], [1.57, 0.91, 11.29], [3.13, 5.43, 12.61], [0.01, 1.81, 13.96], [1.55, 0.94, 15.26], [6.27, 0.0, 16.39], [0.01, 3.62, 6.61], [4.7, 2.72, 8.81], [-1.57, 4.53, 9.99], [-0.0, 3.62, 11.29], [4.7, 2.72, 12.61], [-1.57, 4.52, 13.95], [-0.0, 3.62, 15.26], [-1.52, 2.63, 16.43], [4.71, 0.9, 6.61], [3.13, 0.0, 8.81], [3.13, 1.81, 9.99], [4.7, 0.91, 11.29], [3.14, 0.0, 12.61], [3.14, 1.81, 13.96], [4.68, 0.87, 15.26], [-0.11, 5.43, 16.43], [3.14, 3.62, 6.61], [1.57, 2.72, 8.81], [1.57, 4.53, 9.99], [3.13, 3.62, 11.29], [1.57, 2.71, 12.61], [1.56, 4.53, 13.96], [3.18, 3.62, 15.26], [1.62, 2.81, 16.44], [-0.0, 0.0, 29.17], [1.04, 1.81, 28.23], [5.22, 1.81, 27.53], [1.04, 1.81, 26.04], [-1.05, 1.81, 25.25], [-0.0, 0.0, 24.49], [-1.05, 1.82, 23.02], [-0.0, 0.0, 22.29], [1.04, 1.8, 21.49], [-0.0, 0.0, 20.09], [0.99, 1.72, 19.25], [5.1, 2.02, 18.3], [3.13, 1.81, 29.17], [-2.09, 3.62, 28.23], [2.09, 3.62, 27.53], [-2.09, 3.62, 26.04], [2.09, 3.62, 25.25], [3.13, 1.81, 24.49], [2.08, 3.61, 23.02], [3.14, 1.81, 22.24], [-2.1, 3.63, 21.49], [3.13, 1.81, 19.99], [-2.14, 3.71, 19.25], [1.96, 3.41, 18.31], [-0.0, 3.62, 29.17], [4.18, -0.0, 28.23], [2.09, -0.0, 27.53], [4.18, 0.0, 26.04], [2.09, 0.0, 25.25], [-0.0, 3.62, 24.49], [2.09, 0.0, 23.02], [-0.01, 3.62, 22.24], [4.19, 0.0, 21.49], [-0.0, 3.62, 20.0], [4.27, -0.0, 19.25], [2.33, 0.0, 18.3]], "largest_force_eV_per_A": 0.042}, "run_times": ["structure search with the learned potential PET-MAD and D3 (68 atoms): 153 s on 16 vCPUs (AMD EPYC).", "r²SCAN+rVV10 relaxation of a slab in our DFT code, 5 runs (32 to 68 atoms): 28 to 170 s each on 16 vCPUs (AMD EPYC).", "r²SCAN+rVV10 single point of a slab in our DFT code, 5 runs (32 to 68 atoms): 13 to 114 s each on 16 vCPUs (AMD EPYC, Intel Xeon)."]}